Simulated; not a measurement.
{"material": "P4₂/mnm RuO₂(101) on P6₃/mmc Zn(0001)", "family": "joints between two conductors", "design": {"substrate": "Zn", "film": "RuO2", "fit": 1}, "method": "One abrupt interface between two stoichiometric slabs in vacuum, at 0 K, with the film strained to the substrate. Indices are on the axes of each space group's standard setting. Each crystal was relaxed beforehand in r²SCAN+rVV10 in VASP. The learned potential PET-MAD ranked its faces and endings, and with D3 chose the arrangement, and but for magnetic metals and some other magnets set the film's thinning and inner displacements and each slab's far face, which DFT holds as they are. r²SCAN+rVV10 in our DFT code (PAW, 480 eV, dipole correction) relaxed up to 6 Å on each side of the interface, and the same atoms of each slab alone, for up to three pairs of endings. The values are those of the pair with the highest work of separation less the cost of its two cuts, which is the potential's less what the bare slabs gain in DFT.", "check_against_measurements": {"summary": "The works were compared with published values for 30 pairs. The 6 pairs of solid elements, whose values rest on estimated surface energies, were 0.27 J/m² off (root mean square), but the 24 of a metal on a carbide, nitride or boride, mostly measured as liquid drops and then raised by 28% (the median by which the solid metals' calculated surface energies exceed their liquids' measured surface tensions), were 1.3 J/m² too high on average, and their differences hardly beat predicting none (1.15 against 1.26 J/m²). The work functions of 41 faces, nearly all of elements, were 0.31 eV off, and 0.11 eV too low on average. Works between other compounds, and the distance, are unchecked. About a fifth of the library was added after this comparison: most of its magnets, ordered alloys and semimetals, every crystal of over 24 atoms, and those with Pr, Nd or a noble gas.", "properties": {"work of separation": {"bar": "missed, with an error in a change of 1.18 J/m², against a bar of 0.45 and 1.44 for predicting no change", "least_change_taken_as_resolved": "1.45 J/m²"}, "contact potential": {"bar": "missed, with an error in a change of 0.41 eV, against a bar of 0.30 and 0.82 for predicting no change", "least_change_taken_as_resolved": "0.45 eV"}}}, "warnings": ["Nothing tests whether the two crystals would react, or whether this interface could be grown. Other faces, endings or oxygen contents can give very different values."], "substrate": {"formula": "Zn", "space_group": "P6_3/mmc", "lattice_lengths_A": [2.628, 2.628, 4.727], "face": "(0001)", "cells_in_the_ending": 1, "outer_planes_before_relaxing": "Zn, Zn at 2.4 Å", "bare_work_function_eV": 4.29}, "film": {"formula": "RuO2", "space_group": "P4_2/mnm", "lattice_lengths_A": [4.469, 4.469, 3.11], "face": "(101)", "cells_in_the_ending": 1, "outer_planes_before_relaxing": "O₂, Ru₂ at 0.8 Å, O₂ at 1.6 Å, O₂ at 2.6 Å", "note": "The lattice lengths are the unstrained crystal's, and the bare levels the strained film's.", "bare_work_function_eV": 5.32}, "fit": "1 cell of RuO₂(101) on 4 of Zn(0001), with [010] along [1-100], in 23.9 Å² and 50 atoms; the film is strained by +1.8% and −3.5% in the plane and +0.6% along its normal", "values": {"work_of_separation_J_per_m2": 1.36, "shortest_distance_across_A": 1.98, "contact_potential_eV": 1.03}, "standard_errors": {}, "definitions": {"work_of_separation_J_per_m2": "The energy to part the interface into two relaxed slabs, with the film still strained.", "shortest_distance_across_A": "The shortest distance between an atom of the substrate and one of the film.", "contact_potential_eV": "The film's work function less the substrate's, on the bare faces that join."}, "search": ["the learned potential PET-MAD, with D3's dispersion, relaxed 32 placings, and has a work of separation of 1.63 J/m² for this one", "Zn ends, before relaxing and in one cell of its face, in Zn, Zn at 2.4 Å", "RuO₂ ends, before relaxing and in one cell of its face, in O₂, Ru₂ at 0.8 Å, O₂ at 1.6 Å, O₂ at 2.6 Å"], "other_endings": [], "bonding": "shortest distance across 1.98 Å (O–Zn, the film's atom first); contacts within 1.17 times their covalent radii and 0.7 Å of both atoms' shortest: O–Zn 16.7 per nm² at 1.98–2.15 Å, Ru–Zn 8.4 per nm² at 2.74–2.97 Å", "structure": {"cell_A": [[0.0, 4.551, 0.0], [-5.256, 0.0, 0.0], [0.0, 0.0, 35.84]], "symbols": "Zn Zn Zn Zn Zn Zn Zn Zn Zn Zn Zn Zn Zn Zn Zn Zn Zn Zn Zn Zn O O Ru Ru O O O O Ru Ru O O O O Ru Ru O O O O Ru Ru O O O O Ru Ru O O", "substrate_atoms": 20, "positions_from_the_learned_potential_A": [[-1.32, 0.76, 6.51], [-2.63, 1.52, 8.89], [-1.31, 0.76, 11.19], [-2.59, 1.51, 13.38], [-1.43, 0.88, 16.72], [-2.64, 3.03, 6.51], [-3.95, 3.79, 8.89], [-2.63, 3.03, 11.19], [-3.94, 3.7, 13.55], [-2.68, 2.82, 15.88], [-3.95, 0.76, 6.51], [-0.0, 1.52, 8.89], [-3.94, 0.76, 11.19], [-0.04, 1.52, 13.39], [-3.98, 0.7, 15.51], [-0.01, 3.03, 6.51], [-1.32, 3.79, 8.89], [-5.26, 3.03, 11.19], [-1.31, 3.88, 13.92], [-5.24, 2.85, 15.97], [-3.13, 2.06, 29.33], [-0.5, 1.58, 29.32], [-2.0, 0.78, 28.59], [-4.63, 2.85, 28.6], [-1.01, 3.82, 27.86], [-3.64, 4.36, 27.86], [-4.81, 2.12, 26.83], [-2.19, 1.51, 26.83], [-3.79, 0.66, 26.08], [-1.17, 2.97, 26.08], [-2.77, 3.8, 25.29], [-0.14, 4.39, 25.29], [-1.35, 2.1, 24.29], [-3.97, 1.53, 24.29], [-0.3, 0.67, 23.51], [-2.92, 2.95, 23.51], [-4.5, 3.81, 22.72], [-1.88, 4.37, 22.73], [-3.1, 2.1, 21.74], [-0.47, 1.53, 21.74], [-2.05, 0.67, 20.95], [-4.69, 2.96, 20.94], [-1.0, 3.82, 20.16], [-3.63, 4.37, 20.14], [-4.89, 2.06, 19.21], [-2.27, 1.56, 19.22], [-3.81, 0.72, 18.41], [-1.18, 2.9, 18.38], [-2.64, 3.97, 17.5], [-0.04, 4.28, 17.47]], "relaxed_positions_A": [[-1.32, 0.76, 6.51], [-2.63, 1.52, 8.89], [-1.31, 0.76, 11.19], [-2.6, 1.54, 13.41], [-1.4, 0.86, 16.77], [-2.64, 3.03, 6.51], [-3.95, 3.79, 8.89], [-2.63, 3.03, 11.19], [-3.96, 3.76, 13.61], [-2.69, 2.88, 16.05], [-3.95, 0.76, 6.51], [-0.0, 1.52, 8.89], [-3.94, 0.76, 11.19], [-0.06, 1.54, 13.43], [-3.96, 0.77, 15.59], [-0.01, 3.03, 6.51], [-1.32, 3.79, 8.89], [-5.26, 3.03, 11.19], [-1.34, 3.92, 14.09], [-5.24, 2.93, 16.08], [-3.11, 2.03, 29.48], [-0.48, 1.55, 29.47], [-1.98, 0.75, 28.74], [-4.61, 2.83, 28.75], [-0.99, 3.8, 28.01], [-3.61, 4.33, 28.01], [-4.79, 2.09, 26.98], [-2.16, 1.49, 26.98], [-3.77, 0.64, 26.23], [-1.14, 2.95, 26.23], [-2.74, 3.77, 25.44], [-0.11, 4.36, 25.44], [-1.33, 2.08, 24.44], [-3.94, 1.51, 24.44], [-0.27, 0.65, 23.66], [-2.9, 2.93, 23.66], [-4.49, 3.79, 22.88], [-1.87, 4.34, 22.88], [-3.07, 2.07, 21.89], [-0.44, 1.51, 21.89], [-2.04, 0.65, 21.1], [-4.67, 2.93, 21.09], [-0.99, 3.79, 20.33], [-3.62, 4.35, 20.3], [-4.86, 2.06, 19.34], [-2.24, 1.54, 19.37], [-3.79, 0.71, 18.56], [-1.17, 2.88, 18.55], [-2.63, 3.93, 17.72], [-0.05, 4.28, 17.67]], "largest_force_eV_per_A": 0.036}, "run_times": ["structure search with the learned potential PET-MAD and D3 (50 atoms): 109 s on 16 vCPUs (AMD EPYC).", "r²SCAN+rVV10 relaxation of a slab in our DFT code, 3 runs (20 to 50 atoms): 27 to 99 s each on 16 vCPUs (AMD EPYC, Intel Xeon).", "r²SCAN+rVV10 single point of a slab in our DFT code, 3 runs (20 to 50 atoms): 20 to 103 s each on 16 vCPUs (Intel Xeon)."]}